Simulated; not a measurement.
{"reaction": "Mo(NEt2)6 → MoH(NEt2)5 + EtN=CHMe", "what": "β-Hydride elimination from NEt2 in hexakis(diethylamido)molybdenum, in the gas", "ligands": {"NEt2": "diethylamido"}, "about": "Each species is calculated as one uncharged molecule in vacuum, in its lowest form found, whatever its form in a real solid, liquid or vapour. Molecules are chosen to fill series, and some have never been made.", "series": ["β-Hydride elimination from X in MoX6, in the gas"], "method": {"program": "The DFT code, in Gaussian basis sets, with all electrons and scalar relativity (X2C).", "structures": "Shapes, conformers and spins were searched with the learned potential OrbMol-v2. The lowest few of each spin were then relaxed in PBE0-D3(BJ), which also gave the harmonic vibrations. That used x2c-TZVPPall on C and H, and the energies' basis on other atoms.", "energies": "Single points on those structures, each with a search for lower electronic states, in x2c-TZVPPall (quadruple zeta from K on) with added diffuse functions, and with no counterpoise correction. Open shells are unrestricted, and so is a singlet where that lowers it. Each species has the spin that is lowest in ωB97M-V, which is the main method. ωB97M(2) is a double hybrid.", "thermal_terms": "An ideal gas at 1 bar, of rigid rotors with PBE0-D3(BJ)'s unscaled harmonic vibrations. The entropy of modes under about 100 cm⁻¹ is damped by Grimme's formula. Only one conformer counts, so entropies and free energies of floppy molecules are rough. All the methods share these terms, and the spin–orbit shift.", "charges_and_bond_orders": "Intrinsic charges and spin populations come from the DFT code's own form of intrinsic atomic orbitals, and bond orders are Wiberg–Mayer indices in similar orbitals.", "spin_orbit_coupling": "Its shift is that of self-consistent two-component PBE0, in a triple-zeta basis with spin–orbit core potentials on heavy atoms. A light degenerate radical has its first-order lowering instead, and a free F, Cl or Br atom has its hydride's shift plus that lowering (an atom's from the DFT code's built-in PBE atom)."}, "check_against_measurements": "This kind of step is unchecked, as the check had no such case. On 16 measured enthalpies of reductive elimination (of H2, CH4, SiH4 or a halogen, mostly from groups 13 and 14), ωB97M-V is off by a mean of 11 kJ/mol (3.7%), and passes the marks that were set beforehand.", "check_of_the_search": "Of 139 random reactions that were searched again, with 2.5 times the effort and other random starts, 0 of 263 species and 2 of 32 saddles came out over 4 kJ/mol lower. The largest fall in a barrier was 41 kJ/mol (13%). The reaction enthalpies moved by a mean of 0.1 kJ/mol (0.04%). That leaves out 1 whose repeat hadn't ended.", "doubts": ["Some of these results are doubtful; see the notes after them."], "products_less_reactants": {"enthalpy_at_298_K_kJ_per_mol": {"ωB97M-V": 80.9, "PBE0-D3(BJ)": 104.9, "r²SCAN-D4": 116.9, "ωB97M(2)": 125.1}, "agreement": "The 4 values agree on its sign. They span 44 kJ/mol, or 55% of ωB97M-V's.", "its_parts_kJ_per_mol": {"ωB97M-V electronic energy": 99.7, "spin–orbit shift": -0.1, "PBE0-D3(BJ) zero-point energy": -21.6, "heating to 298 K": 2.8}, "PBE0-D3(BJ)_entropy_at_298_K_J_per_mol_K": 233, "ωB97M-V_Gibbs_energy_at_1_bar_kJ_per_mol": {"298 K": 11, "500 K": -35, "700 K": -81}, "D3(BJ)_dispersion's_part_of_PBE0's_value_kJ_per_mol": 51.3}, "barrier": {"path": "One step, in the reactant's spin, in which a hydrogen moves from the ligand's β carbon to the centre, through a four-membered ring. No other mechanism was searched, and one may be faster.", "no_result": "The learned potential OrbMol-v2 found a saddle point, but neither PBE0-D3(BJ) nor ωB97M-V gave one from it that joins these reactants and products. That doesn't show that there is none."}, "species": [{"species": "Mo(NEt2)6", "name": "hexakis(diethylamido)molybdenum", "formula": "C24H60MoN6", "spin": "singlet", "starts_relaxed": {"by the learned potential": 104, "by DFT, until clearly higher": 1}, "in_PBE0-D3(BJ)": {"bonds_to_the_centre": [{"ligand": "NEt2", "count": 4, "distances_Å": {"Mo–N": 2.036}, "bond_order": 0.87, "relaxed_force_constant_N_per_m": 237, "ligand's_intrinsic_charge_e": -0.24}, {"ligand": "NEt2", "count": 2, "distances_Å": {"Mo–N": 2.051}, "bond_order": 0.84, "relaxed_force_constant_N_per_m": 221, "ligand's_intrinsic_charge_e": -0.26}], "angles_degrees": {"N–Mo–N": [89, 90, 91, 178, 179, 180]}, "centre's_charge_e": {"intrinsic": 1.5, "Bader": 2.43}, "dipole_moment_D": 0.08, "highest_filled_level_eV": -5.27, "orbital_gap_eV": 3.64, "zero_point_energy_kJ_per_mol": 2210.0, "entropy_at_298_K_J_per_mol_K": 960, "strongest_harmonic_infrared_bands_[cm⁻¹,km/mol]": [[586, 280], [888, 383], [1042, 457], [2994, 398], [3054, 483]], "atoms_Å": "Mo 0.000 0.000 0.000; C -1.939 -1.303 3.581; C -1.070 -1.670 2.383; N -1.372 -0.989 1.133; C -2.782 -1.118 0.803; C -3.327 -2.537 0.697; H -1.919 -0.232 3.787; H -1.560 -1.818 4.466; H -2.981 -1.600 3.452; H -0.031 -1.468 2.623; H -1.146 -2.757 2.243; H -2.940 -0.608 -0.140; H -3.384 -0.578 1.547; H -2.806 -3.108 -0.072; H -4.383 -2.495 0.420; H -3.259 -3.090 1.636; C 3.753 -0.276 2.046; C 2.352 -0.852 1.874; N 1.289 0.102 1.593; C 1.280 1.140 2.614; C 1.185 0.667 4.060; H 4.459 -1.098 2.180; H 4.065 0.290 1.169; H 3.841 0.375 2.918; H 2.371 -1.578 1.073; H 2.113 -1.417 2.788; H 0.451 1.804 2.411; H 2.189 1.755 2.528; H 1.120 1.540 4.714; H 0.295 0.060 4.227; H 2.054 0.088 4.377; C 3.821 1.451 -1.254; C 2.446 1.779 -0.682; N 1.332 0.986 -1.182; C 1.299 1.000 -2.635; C 1.224 2.370 -3.298; H 3.897 1.669 -2.320; H 4.085 0.402 -1.106; H 4.572 2.056 -0.743; H 2.472 1.663 0.396; H 2.258 2.845 -0.871; H 2.186 0.483 -3.027; H 0.444 0.411 -2.944; H 0.328 2.913 -2.992; H 1.177 2.241 -4.382; H 2.091 2.996 -3.082; C 0.310 4.042 0.928; C -0.455 3.094 0.010; N -0.802 1.792 0.564; C -1.809 1.955 1.604; C -3.185 2.397 1.124; H 1.270 3.622 1.224; H -0.246 4.290 1.834; H 0.499 4.978 0.398; H -1.369 3.613 -0.311; H 0.130 2.931 -0.889; H -1.464 2.682 2.352; H -1.905 1.008 2.123; H -3.176 3.389 0.668; H -3.591 1.695 0.398; H -3.869 2.438 1.974; C -3.525 0.856 -2.312; C -2.020 1.032 -2.132; N -1.287 -0.102 -1.590; C -1.591 -1.317 -2.329; C -1.461 -1.249 -3.848; H -3.951 1.793 -2.675; H -3.780 0.079 -3.032; H -4.024 0.612 -1.373; H -1.849 1.882 -1.482; H -1.602 1.308 -3.112; H -0.938 -2.102 -1.964; H -2.617 -1.642 -2.101; H -1.667 -2.237 -4.266; H -2.161 -0.549 -4.305; H -0.457 -0.964 -4.162; C 1.093 -3.930 0.806; C 0.298 -3.107 -0.203; N 0.831 -1.790 -0.528; C 2.067 -1.934 -1.285; C 1.914 -2.496 -2.693; H 0.594 -4.891 0.954; H 1.153 -3.429 1.771; H 2.109 -4.142 0.469; H 0.211 -3.705 -1.120; H -0.712 -2.977 0.170; H 2.769 -2.580 -0.740; H 2.536 -0.959 -1.345; H 1.528 -3.517 -2.702; H 1.249 -1.877 -3.291; H 2.891 -2.515 -3.183"}}, {"species": "MoH(NEt2)5", "name": "pentakis(diethylamido)hydridomolybdenum", "formula": "C20H51MoN5", "spin": "singlet", "starts_relaxed": {"by the learned potential": 100, "by DFT, until clearly higher": 3}, "in_PBE0-D3(BJ)": {"bonds_to_the_centre": [{"ligand": "H", "count": 1, "distances_Å": {"Mo–H": 1.629}, "bond_order": 0.77, "relaxed_force_constant_N_per_m": 233, "ligand's_intrinsic_charge_e": -0.09}, {"ligand": "NEt2", "count": 2, "distances_Å": {"Mo–N": 1.984}, "bond_order": 0.98, "relaxed_force_constant_N_per_m": 250, "ligand's_intrinsic_charge_e": -0.18}, {"ligand": "NEt2", "count": 1, "distances_Å": {"Mo–N": 2.046}, "bond_order": 0.82, "relaxed_force_constant_N_per_m": 222, "ligand's_intrinsic_charge_e": -0.31}, {"ligand": "NEt2", "count": 1, "distances_Å": {"Mo–N": 2.072}, "bond_order": 0.78, "relaxed_force_constant_N_per_m": 200, "ligand's_intrinsic_charge_e": -0.33}, {"ligand": "NEt2", "count": 1, "distances_Å": {"Mo–N": 2.016}, "bond_order": 0.84, "relaxed_force_constant_N_per_m": 232, "ligand's_intrinsic_charge_e": -0.25}], "angles_degrees": {"H–Mo–N": [68, 74, 123, 142], "N–Mo–N": [84, 85, 88, 90, 95, 107, 128, 142, 156]}, "centre's_charge_e": {"intrinsic": 1.35, "Bader": 2.24}, "dipole_moment_D": 0.93, "highest_filled_level_eV": -5.01, "orbital_gap_eV": 3.49, "zero_point_energy_kJ_per_mol": 1860.4, "entropy_at_298_K_J_per_mol_K": 863, "strongest_harmonic_infrared_bands_[cm⁻¹,km/mol]": [[1048, 170], [2991, 245], [3044, 164], [3050, 197], [3122, 235]], "atoms_Å": "Mo 0.000 0.000 0.000; H -1.230 -1.035 -0.262; C -2.602 2.406 2.396; C -1.486 1.395 2.172; N -1.625 0.533 1.004; C -2.942 -0.066 0.884; C -3.217 -1.185 1.874; H -2.299 3.101 3.182; H -3.533 1.938 2.719; H -2.813 2.988 1.497; H -0.541 1.923 2.086; H -1.393 0.774 3.074; H -3.061 -0.439 -0.132; H -3.705 0.713 0.999; H -2.515 -2.007 1.719; H -4.230 -1.572 1.742; H -3.121 -0.845 2.907; C 3.472 0.864 2.138; C 1.956 0.973 2.273; N 1.207 -0.102 1.649; C 1.324 -1.304 2.456; C 0.277 -1.411 3.556; H 3.779 0.860 1.092; H 3.860 -0.043 2.604; H 3.954 1.714 2.627; H 1.626 1.919 1.851; H 1.711 1.009 3.345; H 1.230 -2.173 1.809; H 2.318 -1.357 2.915; H 0.435 -2.318 4.146; H 0.321 -0.558 4.237; H -0.724 -1.452 3.127; C -2.008 -1.471 -3.158; C -0.589 -0.957 -2.931; N -0.450 0.158 -2.017; C -1.015 1.357 -2.609; C -2.441 1.700 -2.193; H -1.986 -2.393 -3.744; H -2.500 -1.682 -2.205; H -2.622 -0.751 -3.700; H 0.025 -1.777 -2.579; H -0.175 -0.667 -3.909; H -0.982 1.260 -3.703; H -0.387 2.211 -2.369; H -2.754 2.638 -2.661; H -3.151 0.925 -2.481; H -2.505 1.819 -1.112; C 0.445 4.216 0.838; C -0.155 3.209 -0.138; N 0.526 1.937 -0.192; C 1.893 2.005 -0.677; C 2.099 2.455 -2.117; H 0.453 3.836 1.861; H -0.147 5.133 0.825; H 1.469 4.486 0.571; H -0.187 3.689 -1.126; H -1.191 3.018 0.132; H 2.334 1.004 -0.580; H 2.498 2.642 -0.018; H 1.672 3.443 -2.302; H 3.169 2.516 -2.325; H 1.652 1.747 -2.814; C 2.587 -1.803 -1.968; C 2.097 -2.000 -0.540; N 0.654 -1.845 -0.364; C -0.037 -3.101 -0.616; C -0.122 -4.004 0.605; H 2.156 -2.539 -2.650; H 3.673 -1.909 -2.008; H 2.320 -0.812 -2.338; H 2.606 -1.292 0.117; H 2.390 -3.002 -0.201; H 0.468 -3.648 -1.423; H -1.046 -2.889 -0.966; H 0.867 -4.264 0.988; H -0.679 -3.517 1.406; H -0.633 -4.935 0.347"}}, {"species": "EtN=CHMe", "name": "N-ethylethanimine", "formula": "C4H9N", "smiles": "CC=NCC", "spin": "singlet"}], "notes_on_the_results": {"doubts": ["By the learned potential, Mo(NEt2)6 has a rearranged form, with 1 C–H bond broken and 1 N–H bond formed and 2 Mo–N bonds broken, that is about 24 kJ/mol lower. The values are for the intact form."]}, "run_times": ["search over shapes, conformers and spins, with the learned potential OrbMol-v2, 3 runs (14 to 91 atoms): 39 to 7,143 s each on 4 vCPUs (AMD EPYC).", "PBE0-D3(BJ) relaxations and vibrations, in the DFT code, 2 runs (77 to 91 atoms): 122 to 177 s each on one H200.", "single points in four functionals, with PBE0's charges and bond orders, in the DFT code, 2 runs (77 to 91 atoms): 72 to 125 s each on one H200.", "PBE0-D3(BJ) relaxations and vibrations, in the DFT code (14 atoms): 23 s on 4 vCPUs (AMD EPYC).", "single points in four functionals, with PBE0's charges and bond orders, in the DFT code (14 atoms): 47 s on 4 vCPUs (AMD EPYC).", "PBE0 single points without and with spin–orbit coupling, in the DFT code, 2 runs (77 to 91 atoms): 93 to 99 s each on 32 vCPUs (AMD EPYC).", "PBE0 single points without and with spin–orbit coupling, in the DFT code (14 atoms): 5 s on 4 vCPUs (AMD EPYC).", "search for the saddle point, with the learned potential OrbMol-v2 (91 atoms): 10,342 s on 4 vCPUs (AMD EPYC).", "PBE0-D3(BJ) saddle search and vibrations, in the DFT code (91 atoms): 668 s on one H100.", "ωB97M-V saddle search, relaxations and vibrations, in the DFT code (91 atoms): 54 s on one H100."]}